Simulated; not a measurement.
{"material": "amorphous Hf₀.₆Si₀.₄O₁.₇₁N₀.₁₉ on 4H-SiC", "family": "amorphous insulators on GaN and silicon carbide", "design": {"channel": "4H-SiC", "host": "Hf", "guest": "Si", "share": 0.4, "nitrogen": 0.1}, "what": "one cell of amorphous Hf₀.₆Si₀.₄O₁.₇₁N₀.₁₉", "formula": "Hf21N6O61Si14", "method": "Quenched from the melt with the learned potential PET-MAD, which also gave the vibrations, and relaxed with its cell in r²SCAN (our DFT code). The gap with vibrations is from one snapshot, so its difference from the gap at rest is noisy. A gap is at Γ. It passes over one filled level for every 20 anions, and up to as many empty ones that are spread over fewer than ten atoms. The optical permittivity is from r²SCAN in VASP.", "check_against_measurements": {"summary": "Barriers for holes were compared with 18 photoemission values from three groups, mostly of simple oxides on GaN. A change of insulator within one group's values was 0.63 eV off, against 1.03 eV for predicting no change, but among the metal oxides alone it was hardly better than predicting no change. Barriers for electrons failed the same check (1.6 eV off, no better than no change), and oxynitrides, the interface's own dipole and the other properties are unchecked.", "properties": {"barrier for holes": {"bar": "missed, with an error in a change of 0.63 eV, where 0.5 was allowed and predicting no change gives 1.03", "least_change_taken_as_resolved": "0.65 eV"}}, "failed": {"barrier for electrons": "an error in a change of 1.63 eV, against a bar of 0.50 and 1.60 for predicting no change"}}, "known_limit": "Against 12 measured cases on GaN and SiC, ten of this method's conduction edges were within about 0.8 eV, as often high as low. MgO's was about 3 eV too low, and that of an oxide of Al and Ti 1.5 eV too high. So a change in the barrier for electrons between insulators was no better than predicting none.", "caveats": ["By our own rule, a cell is partly crystallised if its cations' strongest Bragg peak is over half a perfect crystal's. Glassy ones have 0.15 to 0.4 of it, and some lie between.", "The hybrid's gaps of these glasses can miss those of real films by about 2 eV either way. Silica's is 9.9 eV against a measured 8.9 (Afanas'ev and Stesmans, 2000), and MgO's barriers on GaN are 2.3 eV for holes and 0.1 for electrons, against a measured 1.2 and 2.8 (Supardan and colleagues, 2019)."], "quench_ps": 13.8, "partly_crystallised": false, "density_g_cm3": 6.104, "optical_permittivity_zz": 3.222, "gap_ev": {"r2scan": 4.273, "hse06": 5.325, "dielectric_dependent_pbe0": 6.656, "dielectric_dependent_pbe0_with_vibrations": 6.316}, "cations": {"Hf": {"anions_around": 6.048, "median_bond_angstrom": 2.098}, "Si": {"anions_around": 4.0, "median_bond_angstrom": 1.639}}, "largest_force_left_ev_angstrom": 0.045, "structure_from_learned_potential": {"lattice_angstrom": [[11.245, 0.0, 0.0], [0.0, 11.245, 0.0], [0.0, 0.0, 11.245]], "sites_fractional": [["O", 0.017, 0.151, 0.3801], ["O", 0.5566, 0.2732, 0.8282], ["O", 0.6844, 0.4813, 0.7172], ["O", 0.3255, 0.4895, 0.4252], ["Hf", 0.6085, 0.4829, 0.5565], ["Si", 0.5181, 0.7702, 0.5108], ["N", 0.965, 0.9784, 0.8013], ["Si", 0.9412, 0.896, 0.6745], ["O", 0.9619, 0.8429, 0.0978], ["O", 0.0589, 0.1236, 0.6295], ["Hf", 0.7511, 0.8761, 0.2857], ["O", 0.7822, 0.5889, 0.5357], ["Si", 0.2139, 0.0893, 0.9571], ["O", 0.8621, 0.7178, 0.2799], ["O", 0.372, 0.3924, 0.1604], ["Hf", 0.3427, 0.5349, 0.6236], ["Hf", 0.5036, 0.7035, 0.2355], ["Hf", 0.1676, 0.1279, 0.4962], ["O", 0.895, 0.9699, 0.5606], ["Hf", 0.3299, 0.8978, 0.3344], ["O", 0.2116, 0.9064, 0.1758], ["Si", 0.8357, 0.2267, 0.1196], ["O", 0.4613, 0.0167, 0.3714], ["Hf", 0.3246, 0.3383, 0.3216], ["O", 0.7887, 0.3109, 0.0132], ["O", 0.2977, 0.7603, 0.9747], ["O", 0.8409, 0.097, 0.052], ["O", 0.3793, 0.6281, 0.7814], ["N", 0.7378, 0.2347, 0.2404], ["N", 0.4364, 0.8591, 0.149], ["Si", 0.3061, 0.8701, 0.0703], ["N", 0.4711, 0.2357, 0.3707], ["O", 0.6955, 0.0127, 0.3898], ["Hf", 0.0469, 0.3322, 0.3158], ["N", 0.0162, 0.597, 0.6588], ["O", 0.5474, 0.0542, 0.8915], ["O", 0.0917, 0.0589, 0.0332], ["O", 0.5574, 0.1256, 0.5795], ["O", 0.7483, 0.6766, 0.8376], ["N", 0.8843, 0.4248, 0.3243], ["Si", 0.4742, 0.4684, 0.0963], ["Hf", 0.902, 0.5846, 0.4059], ["Hf", 0.6887, 0.3897, 0.8923], ["Hf", 0.5692, 0.9362, 0.0354], ["O", 0.3931, 0.8329, 0.4894], ["O", 0.8995, 0.6284, 0.0685], ["O", 0.0406, 0.7046, 0.4428], ["Si", 0.0893, 0.706, 0.5812], ["O", 0.1667, 0.4464, 0.2609], ["Hf", 0.0915, 0.0633, 0.2236], ["Si", 0.4076, 0.6842, 0.9105], ["O", 0.3303, 0.7102, 0.2999], ["O", 0.7753, 0.2534, 0.7511], ["O", 0.5393, 0.3605, 0.0227], ["O", 0.6745, 0.9828, 0.1698], ["O", 0.5417, 0.5389, 0.2034], ["O", 0.5952, 0.7729, 0.3797], ["O", 0.6633, 0.5322, 0.9901], ["Si", 0.9644, 0.7135, 0.1655], ["Hf", 0.5907, 0.1259, 0.2698], ["O", 0.5061, 0.1076, 0.1122], ["O", 0.1812, 0.9855, 0.38], ["O", 0.7434, 0.8754, 0.9568], ["Hf", 0.8382, 0.5895, 0.7115], ["O", 0.6578, 0.4137, 0.4054], ["O", 0.5914, 0.8175, 0.6229], ["O", 0.3322, 0.1105, 0.5474], ["O", 0.9729, 0.2362, 0.1725], ["Hf", 0.6336, 0.1384, 0.7348], ["Si", 0.4548, 0.1279, 0.4767], ["O", 0.9929, 0.2234, 0.8292], ["O", 0.7994, 0.2441, 0.4695], ["O", 0.3142, 0.9871, 0.9843], ["O", 0.5007, 0.6268, 0.5356], ["O", 0.465, 0.4112, 0.6187], ["O", 0.4293, 0.5801, 0.0115], ["Si", 0.7675, 0.3334, 0.3571], ["O", 0.2029, 0.1919, 0.2412], ["O", 0.8452, 0.7876, 0.6916], ["Hf", 0.1932, 0.5994, 0.3582], ["O", 0.8736, 0.4433, 0.83], ["Si", 0.9057, 0.3172, 0.7639], ["O", 0.9026, 0.9723, 0.2915], ["O", 0.6566, 0.7629, 0.1501], ["O", 0.968, 0.3617, 0.6402], ["O", 0.1858, 0.292, 0.4435], ["O", 0.2245, 0.6627, 0.5485], ["Hf", 0.9093, 0.9624, 0.9769], ["Hf", 0.6769, 0.8327, 0.7735], ["Si", 0.0688, 0.4623, 0.6094], ["Hf", 0.4631, 0.2048, 0.9708], ["O", 0.1996, 0.4359, 0.6583], ["Hf", 0.8573, 0.0809, 0.4353], ["O", 0.1809, 0.0828, 0.8183], ["O", 0.7258, 0.9939, 0.7445], ["O", 0.0828, 0.6635, 0.2224], ["O", 0.0703, 0.8351, 0.6403], ["O", 0.5271, 0.7811, 0.9074], ["Hf", 0.743, 0.6777, 0.0149], ["O", 0.2892, 0.2108, 0.9726], ["Si", 0.0477, 0.102, 0.7696], ["O", 0.0587, 0.48, 0.4619]]}, "structure_after_r2scan": {"lattice_angstrom": [[11.263, -0.007, 0.007], [-0.007, 11.336, -0.005], [0.007, -0.005, 11.083]], "sites_fractional": [["O", 0.0199, 0.1481, 0.3751], ["O", 0.5572, 0.2757, 0.8278], ["O", 0.6842, 0.4824, 0.7189], ["O", 0.3243, 0.487, 0.4267], ["Hf", 0.6067, 0.484, 0.5575], ["Si", 0.5146, 0.7677, 0.5086], ["N", 0.9635, 0.9803, 0.8003], ["Si", 0.9451, 0.8943, 0.6737], ["O", 0.9545, 0.8346, 0.0917], ["O", 0.0504, 0.127, 0.6258], ["Hf", 0.7502, 0.8739, 0.2839], ["O", 0.779, 0.5908, 0.5348], ["Si", 0.213, 0.0897, 0.9528], ["O", 0.8632, 0.7147, 0.2802], ["O", 0.3706, 0.3983, 0.1598], ["Hf", 0.3425, 0.5328, 0.6276], ["Hf", 0.5009, 0.7, 0.2245], ["Hf", 0.1669, 0.1279, 0.4967], ["O", 0.9023, 0.9609, 0.5533], ["Hf", 0.3332, 0.8965, 0.3354], ["O", 0.2092, 0.9052, 0.1741], ["Si", 0.8352, 0.2269, 0.1194], ["O", 0.461, 0.017, 0.3749], ["Hf", 0.3231, 0.3371, 0.3213], ["O", 0.7841, 0.3103, 0.0138], ["O", 0.2958, 0.7618, 0.973], ["O", 0.8394, 0.098, 0.0512], ["O", 0.3837, 0.62, 0.7915], ["N", 0.7407, 0.2305, 0.2442], ["N", 0.4352, 0.8637, 0.1471], ["Si", 0.3049, 0.8723, 0.0681], ["N", 0.4681, 0.2344, 0.369], ["O", 0.698, 0.0077, 0.3918], ["Hf", 0.0452, 0.3322, 0.3138], ["N", 0.0136, 0.5968, 0.6559], ["O", 0.5464, 0.0604, 0.8892], ["O", 0.0911, 0.0576, 0.03], ["O", 0.5572, 0.1294, 0.5785], ["O", 0.7451, 0.6782, 0.8364], ["N", 0.8833, 0.425, 0.3292], ["Si", 0.4785, 0.4723, 0.1037], ["Hf", 0.9038, 0.5843, 0.4097], ["Hf", 0.6862, 0.3929, 0.8936], ["Hf", 0.5672, 0.9405, 0.0316], ["O", 0.3898, 0.8326, 0.4934], ["O", 0.9008, 0.6198, 0.0678], ["O", 0.0451, 0.7042, 0.4416], ["Si", 0.0918, 0.7049, 0.5821], ["O", 0.1651, 0.4447, 0.2587], ["Hf", 0.0965, 0.0599, 0.2228], ["Si", 0.4103, 0.6893, 0.9153], ["O", 0.3319, 0.7087, 0.2993], ["O", 0.7755, 0.2556, 0.7511], ["O", 0.536, 0.368, 0.0205], ["O", 0.6713, 0.9813, 0.1698], ["O", 0.5468, 0.5334, 0.2164], ["O", 0.5867, 0.772, 0.3749], ["O", 0.6653, 0.5354, 0.9935], ["Si", 0.9644, 0.7078, 0.1636], ["Hf", 0.592, 0.1235, 0.2721], ["O", 0.5083, 0.1133, 0.112], ["O", 0.186, 0.9856, 0.3815], ["O", 0.7413, 0.8786, 0.9545], ["Hf", 0.837, 0.5897, 0.7128], ["O", 0.658, 0.4018, 0.4136], ["O", 0.5935, 0.8145, 0.6186], ["O", 0.3305, 0.1134, 0.552], ["O", 0.9721, 0.2423, 0.1682], ["Hf", 0.6348, 0.1411, 0.7343], ["Si", 0.4517, 0.13, 0.4781], ["O", 0.9913, 0.2252, 0.8312], ["O", 0.8079, 0.2386, 0.4726], ["O", 0.3123, 0.9875, 0.9796], ["O", 0.4968, 0.6261, 0.5369], ["O", 0.4648, 0.4114, 0.6217], ["O", 0.4393, 0.5996, 0.0336], ["Si", 0.7706, 0.3291, 0.3621], ["O", 0.2064, 0.1884, 0.2371], ["O", 0.8483, 0.7883, 0.6936], ["Hf", 0.1949, 0.5973, 0.3565], ["O", 0.8735, 0.4448, 0.8317], ["Si", 0.9048, 0.3192, 0.7653], ["O", 0.9017, 0.9708, 0.2844], ["O", 0.6569, 0.7613, 0.1486], ["O", 0.9672, 0.3638, 0.64], ["O", 0.1848, 0.2901, 0.4425], ["O", 0.2265, 0.6604, 0.5527], ["Hf", 0.9068, 0.9628, 0.9776], ["Hf", 0.6798, 0.8354, 0.7691], ["Si", 0.0686, 0.4626, 0.6101], ["Hf", 0.462, 0.2095, 0.9705], ["O", 0.198, 0.437, 0.6628], ["Hf", 0.8606, 0.0766, 0.4326], ["O", 0.1785, 0.0855, 0.8123], ["O", 0.7248, 0.9962, 0.7378], ["O", 0.0847, 0.6616, 0.2191], ["O", 0.0744, 0.8322, 0.6443], ["O", 0.5248, 0.7869, 0.9052], ["Hf", 0.7474, 0.6787, 0.0152], ["O", 0.2884, 0.2099, 0.9699], ["Si", 0.0434, 0.1049, 0.7683], ["O", 0.0618, 0.4802, 0.461]]}, "run_times": ["r²SCAN and HSE06 on the channel's crystal in our DFT code (8 atoms): 8 s on 16 vCPUs (Intel Xeon).", "melt, quench and vibrations of the glass with PET-MAD, 6 runs (102 atoms): 2,027 to 3,447 s each on 4 vCPUs (AMD EPYC).", "r²SCAN relaxation of the glass in our DFT code, 6 runs (102 atoms): 190 to 937 s each on 16 vCPUs (AMD EPYC, Intel Xeon).", "levels of the glass in our DFT code, once with HSE06 and twice with dielectric-dependent PBE0, 6 runs (102 atoms): 334 to 642 s each on 16 vCPUs (AMD EPYC).", "melt and quench of the insulator on the channel with PET-MAD, 10 runs (281 atoms): 1,062 to 3,410 s each on 16 vCPUs (AMD EPYC, Intel Xeon).", "r²SCAN relaxation of the stack in our DFT code, 10 runs (377 atoms): 217 to 727 s each on 16 vCPUs (AMD EPYC, Intel Xeon)."]}